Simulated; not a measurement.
{"formula": "BaGa2O4", "space_group": "P6_322", "property": "surface energy and band edges", "of": {"face": "(0 0 0 1)", "terminations": ["Ga, with 3 O at 0.46 Å beneath it as cut", "BaO, with Ga at 1.82 Å beneath it as cut"]}, "method": {"name": "r²SCAN on a slab, with HSE06 for the band edges that are marked so", "program": "dft", "known_error": "In our tests on ten faces, ionisation energies were on average 0.4 eV off in HSE06 and 0.8 in r²SCAN, and up to 1.1 and 1.7 too low (MgO), and seven faces' affinities 0.3 and 0.4 eV off on average, and up to 0.9 and 1.2; the surface energy is untested."}, "notes": ["The band edges are the crystal's own, and leave out the face's states in the gap, which either side may hold.", "The cut breaks 12.3 Ba–O (2.88 Å) and 4.1 Ga–O (1.82 Å) bonds per nm², for the two new faces together.", "The slab's two sides differ, so its energy and stress are their means, and any pair of numbers is in the order of the terminations.", "The slab is bare and stoichiometric. A learned potential (PET-OMat) chose its cut and starting positions, from which r²SCAN relaxed it, with its middle held. A reconstruction may have been missed.", "The remaining notes are on the crystal's structure and ground state.", "The gap in r²SCAN is typically 20 to 30% too narrow, by our tests."], "caution": "Some of these results are doubtful; see the notes after them.", "structure": {"cell": {"a": 5.311, "c": 9.127}, "sites": [["Ba", "2b", 0, 0, 0.25], ["Ga", "4f", "1/3", "2/3", 0.0502], ["O", "2c", "1/3", "2/3", 0.25], ["O", "6g", 0.3314, 0, 0]], "relaxed_in": "r²SCAN", "starting_structure": "a calculated one from the Open Quantum Materials Database", "slab": {"atoms": 42, "thickness_A": 27.4, "surface_cell": {"a": 5.31, "b": 5.31, "gamma": 120.0}}}, "values": {"mean_surface_energy_J_per_m2": 1.0, "ionisation_energy_eV": [6.7, 5.58], "electron_affinity_eV": [2.99, 1.86], "ionisation_energy_hse06_eV": [7.38, 6.34], "electron_affinity_hse06_eV": [2.58, 1.54], "filled_surface_states_above_valence_top_eV": 0.84, "mean_tensile_surface_stress_averaged_over_directions_N_per_m": 0.4, "outer_atoms_move_out_from_slab_middle_A": [{"Ga": -0.32}, {"Ba": -0.25, "O": 0.12}]}, "ground_state": {"method": "r²SCAN", "program": "dft", "energy_above_hull_meV_per_atom": 29, "magnetic_order": "none"}, "notes_on_the_results": {"notes": ["Relaxed in a learned potential, the crystal itself gains a little by distorting, which may have lowered this surface energy by up to 0.10 J/m².", "The remaining notes are on the crystal's structure and ground state.", "The crystal lies 29 meV per atom above another structure of this formula, one built by analogy with a form of BaFe₂O₄, in space group Cmc2_1."]}, "run_times": {"this_property": ["The learned potential PET-OMat, first guess at the structure, which DFT may not use (14 atoms): 8 s on 4 vCPUs (Intel Xeon).", "The learned potential PET-OMat, screening and relaxations of candidate slabs, 3 runs (at most 128 atoms): from 3.3 min (1 face) to 19 min (14 faces) on 16 vCPUs, summing to 28 min.", "r²SCAN single point, 9 runs (cell with vacuum): from 11 s (42 atoms, 16 k-points) to 2.0 min (168 atoms, 4 k-points) on 16 vCPUs, summing to 5.3 min.", "r²SCAN single point, 6 runs: from 9 s (14 atoms, 48 k-points) to 42 s (42 atoms, 6 k-points, cell with vacuum) on 4 vCPUs (Intel Xeon), summing to 2.8 min.", "r²SCAN relaxation in a fixed cell, 8 runs (cell with vacuum): from 14 s (28 atoms, 16 k-points, 4 steps) to 4.5 min (168 atoms, 4 k-points, 8 steps) on 16 vCPUs, summing to 11 min.", "r²SCAN single point with band energies, 4 runs (cell with vacuum): from 18 s (42 atoms, 16 k-points, bands at 14 k-points) to 5.4 min (168 atoms, 4 k-points, bands at 12 k-points) on 16 vCPUs, summing to 8.4 min.", "r²SCAN single point with band energies, 2 runs (14 atoms, bands at 1 k-point): 9 s (32 k-points) and 9 s (48 k-points) on 4 vCPUs (Intel Xeon).", "HSE06 single point with band energies (14 atoms, 32 k-points, bands at 1 k-point): 10 s on 16 vCPUs (AMD EPYC).", "HSE06 single point, 2 runs (cell with vacuum): 31 s (28 atoms, 9 k-points) and 96 s (42 atoms, 6 k-points) on 16 vCPUs (Intel Xeon).", "Together these used 15 vCPU-hours.", "These runs were for 4 cuts of its faces together."]}}